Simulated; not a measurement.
{"material": "amorphous SiO₂/largely crystalline HfO₂ with an oxide layer of 75% Pr and 25% Sr", "family": "dipole layers between amorphous silica and largely crystalline hafnia", "design": {"dopant": "Sr", "codopant": "Pr", "share": 75}, "added_cations_1e14_per_cm2": {"Pr": 5.44, "Sr": 1.81}, "method": "Learned potentials made this structure. NEP89 quenched the two films, and PET-MAD relaxed them, and then, with every mass set to 25 u, melted the middle of the stack at 5000 K, held it at 3200 K for 4.5 ps, cooled it to 1400 K in 9 ps and then to 100 K, and relaxed it. r²SCAN in our DFT code at 500 eV (PAW, Γ point, dipole correction) then relaxed it for up to 12 steps, towards 0.12 eV/Å. Atoms tagged 0 stayed where the potentials put them, and those tagged 2 moved as one body. The undoped stacks' and crystalline oxides' values were calculated beforehand in our DFT code, with the same PAW files. A threshold shift is the vacuum step of a blank, which is the same stack with a layer of HfO₂, less this stack's. The learned potential is poor for open 4f shells, so it melted La in place of Pr, and only the DFT relaxation tells the two apart. There Pr is trivalent, with its 4f electrons held in the core, so their levels are left out of the gap.", "check_against_measurements": "This method missed its check: for six elements, differences between mean shifts were 0.32 V off, where 0.25 was allowed and predicting no change gives 0.44. That supports a large change's direction, and not its size. The other quantities are unchecked. No measured shift was compared for Pr. Measured with Sr alone, in other stacks: the most negative of five caps of unknown dose (Kirsch et al., Applied Physics Letters, 2008), whose shifts were 0.25 to 0.6 V in size (Sivasubramani et al., VLSI Symposium 2007).", "limits": "There is no silicon channel, gate metal or fixed charge, and the layer was put at the interface by hand. The potentials have no explicit long-range electrostatics. PET-MAD's energies favour large dipoles more than r²SCAN's do, so it probably exaggerates differences between layers. The slab's free faces can set its gap. The melt's height is fixed by an assumed volume for each oxide, which the added thickness mostly repeats.", "note": "This is one small glass. Its step scatters from glass to glass by 0.6 to 1.2 V, depending on the layer, so only the mean of many is a prediction. A state's shares are as our DFT code divides it among the atoms, and another division would give other shares.", "caution": "Some of these results are doubtful; see the notes after them.", "zero_of_the_shifts": "The blank only adds HfO₂ to HfO₂, which should shift nothing, yet its vacuum step lies 0.26 ± 0.05 V from that of the stack with no layer, for an unknown cause. So the zero of these shifts is unsure by about that much, and those from the blank were mostly more negative than the measured ones.", "threshold_shift_of_all_cells_V": {"mean": -0.801, "standard_error": 0.067, "cells": 128, "mean_from_the_stack_with_no_layer": -0.536}, "r2SCAN": {"vacuum_step_hafnia_less_silica_eV": -0.211, "slab_gap_eV": 4.3, "highest_filled_state_shares": {"O": 0.96, "Si": 0.0, "Hf": 0.04, "Pr": 0.0, "Sr": 0.0}, "lowest_empty_state_shares": {"O": 0.69, "Si": 0.23, "Hf": 0.01, "Pr": 0.06, "Sr": 0.01}, "threshold_shift_V": -1.466, "largest_force_left_eV_per_angstrom": 2.468, "dopants": {"Pr": {"effective_coordination_number": 5.64, "oxygen_bond_angstrom": 2.403, "share_of_its_oxygens_on_Si": 0.46, "share_of_its_oxygens_on_Hf": 0.62}, "Sr": {"effective_coordination_number": 4.56, "oxygen_bond_angstrom": 2.484, "share_of_its_oxygens_on_Si": 0.91, "share_of_its_oxygens_on_Hf": 0.36}}, "Si_O_Si_bridges": 39, "oxygens_on_one_Si": 17, "O_O_bonds": 0}, "structure_from_the_learned_potentials": {"cell_angstrom": [10.5, 10.5, 29.0], "elements": "O O O O Si O O Si Si Si O O Si O O O O Si Si O O O O O Si Si O Si O O O O O Si Si Si O Si Si Si Si O O O O O O Si O O O O O O O O O O Si Si Si O O Si O O Si O O O Si O O O Hf O O Hf O O O Hf O O Hf O Hf Hf O O O O Hf Hf Hf O O O Hf Hf O O O O O O O Hf Hf Hf Hf O O Hf Hf O O O O Hf O O Hf Hf O Hf O Hf O O O Hf O O O O O O Hf O O O O O O O O Pr Pr O O O O Pr O O Pr Sr Pr O Pr Sr O", "tags": "0100101111100111011011101001101010000000011100100110101000010000011011102121121212222122211211122112222222111111122211111211211212121212222212111111111111111111111", "positions_angstrom": [[6.782, 2.084, 7.328], [1.716, 1.039, 16.022], [2.41, 1.189, 8.126], [6.141, 0.869, 5.089], [3.24, 3.651, 16.754], [6.708, 7.78, 6.357], [1.882, 3.746, 12.135], [10.389, 2.066, 10.851], [10.421, 5.052, 9.62], [6.834, 8.739, 11.851], [5.897, 1.497, 16.181], [4.824, 8.987, 5.21], [7.979, 6.825, 6.775], [3.73, 0.361, 10.508], [4.374, 6.316, 9.679], [6.085, 10.184, 11.643], [10.348, 5.186, 8.011], [2.379, 0.522, 9.6], [8.189, 7.121, 9.667], [9.706, 1.882, 7.731], [1.327, 1.34, 10.53], [6.857, 6.195, 9.859], [9.335, 6.11, 10.204], [5.014, 4.557, 7.526], [5.206, 0.877, 10.98], [10.426, 5.354, 6.395], [1.465, 5.712, 5.943], [2.38, 10.346, 15.166], [2.024, 9.448, 9.257], [2.702, 5.34, 8.221], [10.107, 3.53, 10.15], [10.083, 3.88, 5.839], [5.883, 9.29, 16.317], [9.359, 0.531, 8.565], [7.016, 2.098, 5.716], [4.957, 0.007, 5.817], [5.346, 5.989, 5.267], [6.513, 0.741, 8.186], [1.21, 9.049, 7.849], [5.143, 7.518, 5.877], [9.977, 2.309, 6.185], [7.946, 8.392, 10.669], [5.319, 2.025, 12.065], [7.751, 1.568, 14.083], [9.336, 6.486, 5.9], [7.905, 10.429, 8.204], [5.497, 7.85, 11.489], [2.366, 6.455, 7.094], [0.948, 1.643, 5.85], [3.199, 0.45, 13.919], [6.056, 1.276, 9.637], [7.331, 5.355, 6.965], [1.289, 5.554, 10.299], [8.602, 1.874, 5.376], [4.379, 3.732, 9.876], [1.222, 7.476, 7.639], [6.362, 3.542, 5.316], [3.753, 7.246, 6.74], [2.174, 0.802, 6.53], [5.494, 6.384, 10.833], [5.979, 4.816, 6.245], [10.334, 9.829, 8.124], [5.356, 10.391, 7.415], [4.13, 4.898, 8.842], [1.809, 9.721, 6.502], [9.77, 3.251, 14.75], [2.118, 5.179, 11.625], [3.577, 0.885, 5.709], [9.341, 1.031, 10.103], [5.609, 5.249, 11.934], [8.862, 2.625, 13.554], [8.545, 7.534, 8.095], [7.815, 5.578, 22.084], [4.024, 4.836, 17.576], [2.563, 6.697, 22.381], [0.613, 9.533, 17.746], [6.358, 9.369, 19.322], [9.565, 1.446, 22.382], [3.428, 2.389, 17.81], [7.813, 8.104, 21.892], [9.613, 6.971, 20.326], [4.313, 4.114, 23.481], [4.305, 2.857, 21.898], [6.064, 8.07, 23.844], [2.563, 1.448, 22.382], [2.732, 6.405, 12.334], [6.065, 6.696, 22.376], [4.313, 9.363, 23.479], [2.566, 5.263, 23.911], [9.502, 1.614, 20.294], [2.471, 9.475, 19.528], [0.81, 8.104, 21.895], [7.888, 8.04, 19.768], [2.404, 0.481, 18.014], [4.451, 2.327, 19.694], [6.067, 5.262, 23.905], [0.812, 2.854, 21.9], [6.109, 6.987, 20.267], [6.39, 0.236, 17.641], [6.065, 1.446, 22.381], [9.564, 2.818, 23.853], [2.561, 8.07, 23.85], [6.064, 0.01, 23.908], [2.565, 0.012, 23.909], [4.313, 0.331, 22.089], [7.813, 2.854, 21.897], [5.966, 3.734, 19.383], [0.946, 8.015, 16.333], [7.798, 2.858, 19.78], [0.706, 3.003, 19.81], [4.432, 8.716, 19.778], [4.445, 0.344, 18.729], [9.958, 6.914, 15.738], [0.814, 9.359, 23.48], [7.814, 9.358, 23.478], [9.565, 0.009, 23.909], [7.555, 4.374, 16.615], [2.539, 7.011, 20.22], [1.353, 9.165, 14.667], [9.552, 0.361, 18.427], [9.483, 9.449, 19.806], [7.814, 0.329, 22.091], [2.596, 6.048, 18.413], [4.391, 7.857, 15.961], [9.563, 8.067, 23.847], [0.719, 8.234, 19.763], [1.933, 4.441, 19.384], [7.816, 4.112, 23.478], [6.143, 1.48, 20.336], [9.563, 5.261, 23.907], [5.898, 6.57, 15.861], [0.814, 4.111, 23.484], [0.672, 1.632, 18.32], [6.063, 2.822, 23.849], [2.53, 1.751, 20.235], [0.814, 0.328, 22.09], [0.816, 5.576, 22.091], [2.563, 2.821, 23.854], [9.566, 6.695, 22.378], [4.305, 8.106, 21.895], [7.879, 1.596, 18.251], [4.313, 5.58, 22.09], [9.99, 2.052, 12.416], [1.689, 4.106, 16.577], [4.422, 8.575, 14.18], [3.947, 3.43, 15.326], [9.431, 3.941, 19.146], [7.836, 7.973, 15.719], [6.18, 5.686, 18.12], [7.329, 8.737, 13.357], [2.578, 6.897, 16.313], [4.277, 7.488, 18.236], [7.961, 7.151, 18.003], [6.296, 3.602, 14.974], [7.915, 3.754, 12.839], [3.128, 9.624, 16.493], [5.695, 0.206, 14.241], [2.958, 8.708, 12.403], [9.823, 4.64, 16.741], [8.296, 9.899, 17.157], [6.663, 3.606, 10.889], [1.727, 2.77, 14.248], [0.792, 6.939, 18.184]]}, "structure_after_r2SCAN": {"cell_angstrom": [10.5, 10.5, 29.0], "elements": "O O O O Si O O Si Si Si O O Si O O O O Si Si O O O O O Si Si O Si O O O O O Si Si Si O Si Si Si Si O O O O O O Si O O O O O O O O O O Si Si Si O O Si O O Si O O O Si O O O Hf O O Hf O O O Hf O O Hf O Hf Hf O O O O Hf Hf Hf O O O Hf Hf O O O O O O O Hf Hf Hf Hf O O Hf Hf O O O O Hf O O Hf Hf O Hf O Hf O O O Hf O O O O O O Hf O O O O O O O O Pr Pr O O O O Pr O O Pr Sr Pr O Pr Sr O", "tags": "0100101111100111011011101001101010000000011100100110101000010000011011102121121212222122211211122112222222111111122211111211211212121212222212111111111111111111111", "positions_angstrom": [[6.782, 2.084, 7.328], [2.026, 0.447, 15.596], [2.41, 1.189, 8.126], [6.141, 0.869, 5.089], [3.616, 2.964, 16.43], [6.708, 7.78, 6.357], [1.743, 3.196, 11.655], [10.597, 2.055, 10.85], [10.556, 4.993, 9.624], [7.027, 8.62, 11.766], [6.234, 0.968, 16.125], [4.824, 8.987, 5.21], [7.979, 6.825, 6.775], [3.87, 0.39, 10.404], [4.661, 6.161, 9.642], [6.162, 10.006, 11.535], [10.348, 5.186, 8.011], [2.483, 0.412, 9.562], [8.42, 7.079, 9.657], [9.706, 1.882, 7.731], [1.282, 0.991, 10.422], [7.186, 6.013, 9.809], [9.616, 6.173, 10.203], [5.014, 4.557, 7.526], [5.332, 0.794, 10.986], [10.426, 5.354, 6.395], [1.465, 5.712, 5.943], [2.711, 9.779, 14.748], [2.17, 9.356, 9.158], [2.702, 5.34, 8.221], [10.086, 3.519, 10.185], [10.083, 3.88, 5.839], [6.3, 8.716, 16.059], [9.359, 0.531, 8.565], [7.016, 2.098, 5.716], [4.957, 0.007, 5.817], [5.346, 5.989, 5.267], [6.513, 0.741, 8.186], [1.21, 9.049, 7.849], [5.143, 7.518, 5.877], [9.977, 2.309, 6.185], [8.164, 8.366, 10.613], [5.582, 1.94, 12.051], [8.01, 1.298, 14.033], [9.336, 6.486, 5.9], [7.905, 10.429, 8.204], [5.806, 7.591, 11.391], [2.366, 6.455, 7.094], [0.948, 1.643, 5.85], [3.568, -0.139, 13.522], [6.163, 1.304, 9.653], [7.331, 5.355, 6.965], [1.432, 5.31, 10.231], [8.602, 1.874, 5.376], [3.896, 3.779, 9.949], [1.222, 7.476, 7.639], [6.362, 3.542, 5.316], [3.753, 7.246, 6.74], [2.174, 0.802, 6.53], [5.832, 6.134, 10.757], [5.979, 4.816, 6.245], [10.334, 9.829, 8.124], [5.356, 10.391, 7.415], [4.13, 4.898, 8.842], [1.809, 9.721, 6.502], [10.186, 2.87, 14.782], [2.525, 4.507, 11.182], [3.577, 0.885, 5.709], [9.369, 1.123, 10.078], [5.877, 4.922, 11.759], [9.161, 2.366, 13.651], [8.545, 7.534, 8.095], [8.301, 4.901, 21.605], [4.607, 4.076, 17.116], [3.049, 6.02, 21.902], [1.054, 8.83, 17.351], [6.756, 8.716, 19.093], [10.051, 0.769, 21.903], [3.809, 1.67, 17.411], [8.299, 7.427, 21.413], [10.07, 6.298, 19.829], [4.799, 3.437, 23.002], [4.791, 2.18, 21.419], [6.549, 7.393, 23.365], [3.049, 0.772, 21.903], [3.022, 5.612, 12.215], [6.551, 6.019, 21.897], [4.798, 8.686, 23.0], [3.052, 4.586, 23.432], [9.973, 1.01, 19.841], [2.867, 8.811, 19.165], [1.296, 7.427, 21.416], [8.397, 7.479, 19.282], [2.841, -0.211, 17.656], [4.856, 1.908, 19.275], [6.552, 4.585, 23.426], [1.297, 2.178, 21.421], [6.664, 6.343, 19.842], [6.805, -0.365, 17.537], [6.55, 0.769, 21.902], [10.05, 2.142, 23.374], [3.047, 7.394, 23.371], [6.549, -0.667, 23.428], [3.05, -0.665, 23.43], [4.799, -0.346, 21.61], [8.299, 2.177, 21.418], [6.405, 3.25, 19.225], [1.456, 7.395, 15.908], [8.292, 2.354, 19.209], [1.361, 2.378, 19.362], [4.833, 8.102, 19.389], [4.828, -0.425, 18.328], [10.398, 6.426, 15.322], [1.299, 8.682, 23.0], [8.3, 8.682, 22.999], [10.05, -0.668, 23.43], [7.997, 3.506, 16.963], [2.966, 6.291, 19.768], [1.713, 8.577, 14.237], [10.036, -0.281, 18.136], [10.022, 8.809, 19.518], [8.3, -0.348, 21.612], [3.101, 5.301, 17.991], [4.884, 7.228, 15.647], [10.049, 7.39, 23.368], [1.187, 7.527, 19.34], [2.883, 3.654, 19.142], [8.301, 3.435, 22.998], [6.573, 0.879, 19.709], [10.049, 4.584, 23.428], [6.411, 5.904, 15.53], [1.3, 3.434, 23.005], [1.162, 0.963, 17.94], [6.548, 2.145, 23.37], [3.003, 1.037, 19.785], [1.3, -0.349, 21.61], [1.302, 4.899, 21.612], [3.048, 2.144, 23.375], [10.052, 6.018, 21.898], [4.791, 7.429, 21.416], [8.408, 0.921, 17.846], [4.799, 4.903, 21.611], [10.122, 1.859, 12.385], [2.155, 3.636, 16.58], [4.821, 8.015, 13.915], [4.19, 2.716, 14.971], [10.109, 3.334, 18.814], [8.246, 7.419, 15.463], [6.567, 5.116, 17.889], [7.573, 8.596, 13.252], [3.077, 6.244, 15.859], [4.687, 6.81, 17.853], [8.478, 6.384, 17.589], [6.62, 3.061, 15.124], [8.233, 3.642, 13.131], [3.495, 9.008, 16.036], [5.9, -0.31, 14.197], [3.231, 7.882, 12.231], [10.165, 4.341, 16.677], [8.662, 9.048, 17.159], [7.276, 3.324, 11.162], [2.025, 2.318, 13.896], [1.297, 6.22, 17.729]]}, "notes_on_the_results": {"known_limit": "Where our DFT code holds a lanthanide's 4f shell in the core, it uses pslibrary's PAW files with an added f projector. That projector was set by agreement with VASP, so a repeat in VASP isn't wholly independent. "}, "run_times": ["melt and quench of 2 cells with the learned potential PET-MAD, 64 runs (163 atoms): 2,326 to 5,967 s each on 4 vCPUs (AMD EPYC, Intel Xeon).", "r²SCAN relaxation in our DFT code, 128 runs (163 atoms): 181 to 1,067 s each on 16 vCPUs (AMD EPYC, Intel Xeon).", "HSE06 single point in our DFT code, 4 runs (163 atoms): 485 to 1,467 s each on 16 vCPUs (AMD EPYC, Intel Xeon)."]}